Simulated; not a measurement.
{"formula": "Li4RhH5", "space_group": "I4/mmm", "property": "orbital make-up of the electronic states", "method": {"name": "r²SCAN, with Löwdin's projections of the states", "program": "our DFT code", "known_error": "In our tests on 61 crystals, our DFT code and VASP agreed within 0.05 eV on a centre and 1 point on a share nine times in ten, but another choice of orbitals often changes a share by 10 to 60% of itself, and typically moves a centre by 0.1 eV, or by 0.3 for an early metal's d and 0.7 for a metal's p."}, "notes": ["Our DFT code projects the states on free atoms' orbitals, made orthogonal by Löwdin's method, and our own script averages over energy, so counts and shares are approximate.", "A shell's centre is the mean energy of the middle 80% of its filled states, over all its element's atoms, and its marks are the means around their 10% and 90% points. Its count includes its share of the bonds, so a formally empty shell has one too.", "Energies are from the Fermi level, and states are counted down to −12 eV. A shell may have gaps between its marks, so its centre is a mean and needn't be a level. Weight in a distant band can pull a mark far out, and the centre too.", "Densities of states are of both spins, and are converged to about 5%, except beside narrow peaks and in dips. Those at the Fermi level are averaged over about 0.1 eV, so beside a steep edge they take in its tail.", "The rest of the states lies in shells that aren't named, such as most elements' outer s, or in no orbital, as between the atoms. Most metals' empty p shells aren't projected on, so their neighbours' counts and shares take in part of that weight.", "The remaining notes are on the crystal's structure and ground state.", "Another structure of this formula, one from Alexandria in space group I4/m, lies 56 meV per atom below the crystal.", "A real form can lie above another if it is made at high pressure or temperature. DFT can also misrank two forms, as r²SCAN puts rutile above anatase, and hcp Co above bcc."], "structure": {"cell": {"a": 6.497, "c": 3.911}, "sites": [["Li", "8i", 0.2894, 0, 0], ["Rh", "2b", 0, 0, 0.5], ["H", "2a", 0, 0, 0], ["H", "8j", 0.2311, 0.5, 0]], "relaxed_in": "r²SCAN", "starting_structure": "a calculated one from the Materials Project"}, "values": {"filled_shells": {"Rh 4d": {"electrons_per_atom": 8.6, "centre_eV": -3.6, "lower_mark_eV": -6.8, "upper_mark_eV": -2.0}, "H 1s": {"electrons_per_atom": 1.4, "centre_eV": -6.17, "lower_mark_eV": -8.1, "upper_mark_eV": -4.0}}, "states_at_the_fermi_level_per_eV_per_atom": 0.14, "mean_states_per_eV_per_atom_in_ranges_from_the_fermi_level": {"−1.5 to 0 eV": 0.091, "−0.3 to 0 eV": 0.12, "0 to 0.3 eV": 0.16, "0 to 1.5 eV": 0.11}, "shares_at_the_fermi_level_percent": {"Rh 4d": 37, "H 1s": 24, "the rest": 39}, "states_at_the_fermi_level_per_eV_per_atom_of_its_element": {"Rh 4d": 0.51, "H 1s": 0.067}}, "ground_state": {"method": "r²SCAN", "program": "our DFT code", "energy_above_hull_meV_per_atom": 79, "magnetic_order": "none"}, "notes_on_the_results": {"notes": ["Within 1.5 eV of the Fermi level the density of states, per eV and atom and averaged over about 0.1 eV, is highest (0.16) at +0.20 eV. It stays above half of that from −0.88 to +1.38 eV. Within 1.5 eV of the Fermi level it is lowest (0.054) at the lower end of that range.", "The remaining notes are on the crystal's structure and ground state.", "The crystal's relaxation began in space group Cmcm with 20 atoms in the primitive cell, and ended within 0.03 Å of the higher symmetry of space group I4/mmm."]}, "run_times": {"this_property": ["Our DFT code, r²SCAN single point with density of states (10 atoms, 11×11×11 k-mesh, 20×20×20 k-mesh for the density of states): 10 s on 16 vCPUs (AMD EPYC)."]}}